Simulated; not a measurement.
{"formula": "Ag2CdGeSe4", "space_group": "I-42m", "property": "point defect", "of": {"defect": "Ag vacancy"}, "method": {"name": "DD-RSH-CAM supercell at one k-point, with the atoms held where r²SCAN+rVV10 left them after a search in PBEsol, and corrected for its size", "program": "VASP 6.6.1, with our DFT code for the band gap and the permittivities, and pydefect 0.10.1 for the correction", "known_error": "This sort of defect wasn't checked systematically, but donors' levels deeper than 0.1 eV were 0.4 eV from measured ones on average, and anion vacancies' 0.2 eV."}, "notes": ["Those differ slightly, which adds to the error of any difference between the runs, and can by itself fail a check.", "Charges from +1 to −1 were calculated, in a supercell of 48 atoms whose images lie 11.1 Å apart. There, at one mean-value k-point, away from Γ, VASP relaxed eight defect structures with PBEsol, and then, with r²SCAN+rVV10, the best at each charge that the defect held. A relaxation stops, often at its first step in the second functional, once it is predicted to gain under 4 meV more in the first or 8 meV in the second, and that gain is counted. One that runs out of steps may have up to 50 meV left. The size correction (after Kumagai and Oba) uses a static permittivity of 10.2 to 11.7 by axis, from our DFT code's perturbation theory with r²SCAN. That functional gives this crystal a direct gap of only 0.32 eV, so the permittivity is a rough one, from a coarse k-mesh that avoids the points of high symmetry.", "The remaining notes are on the crystal's structure and ground state.", "r²SCAN+rVV10 puts Cu's and Ag's filled d levels too high, so such a compound's gap is typically 0.6 to 1.1 eV too narrow, and can close."], "caution": "Some of these results are doubtful; see the notes after them.", "values": {"host_band_gap_eV": 1.18, "stable_charges": [0, -1], "transition_levels": [{"charges": "0/-1", "above_valence_band_eV": null, "below_conduction_band_eV": null}]}, "structure": {"cell": {"a": 5.856, "c": 12.126}, "sites": [["Ag", "4d", 0, 0.5, 0.25], ["Cd", "2a", 0, 0, 0], ["Ge", "2b", 0, 0, 0.5], ["Se", "8i", 0.2286, 0.2286, 0.3812]], "relaxed_in": "r²SCAN+rVV10", "starting_structure": "a calculated one, made by putting other elements into a structure from the Materials Project or the Crystallography Open Database and relaxing it with the learned potential PET-OMat"}, "ground_state": {"method": "r²SCAN+rVV10", "program": "our DFT code", "energy_above_hull_meV_per_atom": 21, "magnetic_order": "none"}, "notes_on_the_results": {"notes": ["VASP then ran DD-RSH-CAM on three of the defect's structures and on the perfect cell, with the atoms held. Those are the states that were stable in r²SCAN or might become so, and the hybrid hasn't tested any other charge. The valence-band top is the perfect cell's highest level, moved by r²SCAN's step from its k-point to the true top, and the gap of 1.2 eV is DD-RSH-CAM's by our DFT code. DD-RSH-CAM's share of exact exchange falls from 100% at short range to 11% at long range, which is the inverse of the crystal's electronic permittivity, and is half way between at 0.4 Å.", "A carrier is widely spread in the hybrid. In so small a cell its exchange with itself and the size correction then make its level too deep, so that isn't settled. In our tests such acceptors came out 0.15 to 0.35 eV deeper than measured.", "As the Fermi level rises through the gap, the defect's charge goes from 0 to −1. (0/−1) isn't settled, and came out 0.09 eV above the valence-band top and 1.10 eV below the conduction-band bottom. No positive state was found to be stable in the gap (though the crossing (+1/0) lies only 0.10 eV inside the valence band).", "Counting from the valence-band top, the study from r²SCAN+rVV10's energies, in HSE06's gap of 0.9 eV, has (0/−1) shallow, about 0.053 eV from the valence-band top by a hydrogen-like model.", "At a charge of −1, its 4 nearest Se (at first 2.62 Å away) move about 0.25 Å inwards. At a charge of 0, with one unpaired electron and 45% of the atoms' spin on four Se, its 4 nearest Se (at first 2.62 Å away) move about 0.25 Å inwards.", "At a charge of 0 a carrier has a wide orbital, which in so small a cell gains up to 0.19 eV too much by exchange with itself, so it may be bound that much less."]}, "run_times": {"this_property": ["Our DFT code, r²SCAN DFPT permittivity and Born charges with their ground state (8 atoms, 200 k-points, further k-points of its own for the field's response): 43 s on 16 vCPUs (AMD EPYC).", "Our DFT code, RPA@r²SCAN dielectric matrix at one q-point with its ground state (8 atoms, 4 k-points, 867 empty bands, 150 eV screening cutoff): 18 s on 16 vCPUs (AMD EPYC).", "Our DFT code, DD-RSH-CAM single point (8 atoms, 75 k-points): 61 s on 16 vCPUs (AMD EPYC).", "Our DFT code, DD-RSH-CAM's screened stand-in single point with band energies (8 atoms, 75 k-points, bands at 2 k-points): 98 s on 16 vCPUs (AMD EPYC).", "Our DFT code, r²SCAN single point, 2 runs (8 atoms): 10 s (75 k-points) and 18 s (200 k-points) on 4 vCPUs (AMD EPYC).", "Our DFT code, r²SCAN single point with band energies, 3 runs (8 atoms): from 12 s (147 k-points, bands at 3 k-points) to 26 s (147 k-points, bands at 70 k-points) on 4 vCPUs (AMD EPYC), summing to 50 s.", "Our DFT code, HSE06 single point with band energies (8 atoms, 75 k-points, bands at 1 k-point): 52 s on 16 vCPUs (AMD EPYC).", "Our DFT code, HSE06 single point (8 atoms, 75 k-points): 32 s on 16 vCPUs (AMD EPYC).", "Our DFT code, r²SCAN DFPT permittivity and Born charges with their ground state (8 atoms, 75 k-points): 15 min on 4 vCPUs (AMD EPYC).", "Our DFT code, r²SCAN DFPT Γ-point phonons with their ground state (8 atoms, 75 k-points): 15 min on 16 vCPUs (AMD EPYC).", "pydefect, finite-size charge corrections, 10 runs: 2 to 3 s each on 4 vCPUs (AMD EPYC), summing to 23 s.", "Its runs, timed or not, include those on the perfect crystal, and the semilocal search for the defect's structures."]}}